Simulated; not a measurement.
{"formula": "LiClO4·3H2O", "space_group": "P6_3mc", "property": "Pockels effect", "method": {"name": "r²SCAN perturbation theory for χ⁽²⁾, the Raman tensors and the Born charges, and r²SCAN+rVV10 finite displacements for the vibrations at Γ, in a clamped cell at 0 K and at low optical frequency", "program": "The DFT code, with our own scripts for combining those by Veithen, Gonze and Ghosez's formula", "known_error": "In our tests on ten bulk crystals with gaps over 1.5 eV in r²SCAN, a main entry was typically 16% from the measured one and 0.6 to 1.3 times it, but three or four times off against films of AlN and GaN, and other entries were rougher."}, "notes": ["r is in Voigt's notation, with x along a and z along c. Symmetry gives the entries that aren't listed, and all change sign in the inverted crystal.", "Each largest value is over all polarisations of the light and directions of the field. The field's sense, which isn't given, is the one that makes r positive, and its parts' signs follow that.", "A field E changes the refractive index n by −n³rE/2.", "The groups that contain hydrogen are held in one orientation here. In a real crystal such groups often turn or are disordered, which can average their share of the effect away.", "The remaining notes are on the crystal's structure and ground state.", "The gap in r²SCAN+rVV10 is typically 20 to 30% too narrow, by our tests."], "values": {"largest_r_pm_per_V": 1.76, "largest_n3r_pm_per_V": 5.63, "largest_n3r_over_the_permittivity_along_the_field_pm_per_V": 0.94, "of_the_largest_r": {"light_polarised": "along c", "field": "along c", "electrons_part_pm_per_V": 0.29, "ions_part_pm_per_V": 1.47, "clamped_permittivity_along_the_field": 5.96, "vibrations_that_give_most": [{"frequency_cm-1": 466, "part_pm_per_V": 1.03, "kinetic_energy": "89% on H and 10% on O"}, {"frequency_cm-1": 75, "part_pm_per_V": 0.76, "kinetic_energy": "75% on O and 13% on Cl"}, {"frequency_cm-1": 1115, "part_pm_per_V": -0.37, "kinetic_energy": "57% on O and 42% on Cl"}]}, "r_pm_per_V": {"r33": 1.76, "r13": -0.73, "r51": -0.4}, "electrons_parts_pm_per_V": {"r33": 0.29, "r13": -0.22, "r51": -0.23}, "ions_parts_pm_per_V": {"r33": 1.47, "r13": -0.51, "r51": -0.17}, "refractive_indices_for_light_polarised": {"across c": 1.522, "along c": 1.474}}, "measured": ["The measured refractive index is 1.447, for light polarised along c, on a powder (Swanson et al., NBS Circular 539, 1959).", "The measured refractive index is 1.482, for light polarised in the basal plane, on a powder (Swanson et al., NBS Circular 539, 1959).", "An index that is measured with visible or near-infrared light lies above its long-wavelength limit, and the more so the nearer the light is to the gap.", "Measured: refractive index 1.482 (H4_18, at 589 nm, in the basal plane).", "Measured: refractive index 1.44 (hexagonal, at 532 nm, along c).", "Measured: refractive index 1.483 (at 589 nm, in the basal plane).", "Measured: refractive index 1.4384 (hexagonal, single crystal, at 589 nm, along c, 298 K).", "Measured: refractive index 1.448 (hexagonal, single crystal, at 589 nm, along c)."], "structure": {"cell": {"a": 7.566, "c": 5.254}, "sites": [["Li", "2a", 0, 0, 0], ["H", "12d", 0.0653, 0.3345, 0.2561], ["Cl", "2b", "1/3", "2/3", 0.7268], ["O", "2b", "1/3", "2/3", 0.4525], ["O", "6c", 0.1227, 0.8773, 0.2499], ["O", "6c", 0.4375, 0.5625, 0.8218]], "relaxed_in": "r²SCAN+rVV10", "starting_structure": "a measured one from the Crystallography Open Database"}, "ground_state": {"method": "r²SCAN+rVV10", "program": "dft", "energy_above_hull_meV_per_atom": 9, "magnetic_order": "none"}, "notes_on_the_results": {"notes": ["The electrons' response keeps r²SCAN's own gap, which is about 6.4 eV on its k-mesh, though a mesh can miss the band edges. The cell is clamped, as above its acoustic resonances, so the part that a piezoelectric strain adds is left out.", "An assumed error of 0.06 eV/Å² in the force constants could change the largest r by about 0.28 pm/V.", "The product n³r is largest for about the same light and field as r.", "The ratio of n³r to the clamped permittivity along the field is largest for about the same light and field as r.", "The remaining notes are on the crystal's structure and ground state.", "Its volume ends 7% smaller than in the measured structure from which it began. The calculation leaves out thermal and zero-point expansion."]}, "run_times": {"this_property": ["r²SCAN DFPT Raman tensors and χ⁽²⁾ with their ground state (30 atoms, 12 k-points, 36-point k-mesh for the density and further k-points of its own for the field's response): 42 s on 16 vCPUs (AMD EPYC).", "r²SCAN+rVV10 finite-difference Γ-point phonons with their ground state (30 atoms, 45 k-points): 76 s on 16 vCPUs (AMD EPYC).", "r²SCAN DFPT permittivity and Born charges with their ground state (30 atoms, 45 k-points, further k-points of its own for the field's response): 9 s on 16 vCPUs (AMD EPYC).", "Together these used 34 vCPU-minutes."]}}